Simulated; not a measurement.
{"formula": "Hf", "space_group": "P6_3/mmc", "property": "sound speeds, the Debye temperature, and rough estimates of the thermal conductivity", "method": {"name": "Christoffel's equation for sound, starting from the crystal as relaxed in PBE", "program": "dft", "run_in": "PBE", "by_quantity": ["Debye temperature, longitudinal speed of sound, transverse speed of sound: PBE, from the elastic constants"], "in_general": "The elastic constants, from strained cells in the ground state's own method, give the speeds and the Debye temperature. Cahill's model gives the conductivity of a glass, and Slack's formula a rough one for the crystal, with no scattering calculated and the anharmonicity guessed from Poisson's ratio. In our test on 51 measured crystals, with r²SCAN's elastic constants, Slack's was typically off by a factor of 2.6, either way. The ground state's own program gives the stresses. Our own scripts fit the elastic constants to them, and apply the published formulas."}, "structure": {"cell": {"a": 3.204, "c": 5.069}, "sites": [["Hf", "2c", "1/3", "2/3", 0.25]], "relaxed_in": "PBE", "starting_structure": "a measured one from the Crystallography Open Database"}, "values": {"longitudinal_sound_speed_of_a_polycrystal_in_km/s": 3.72, "shear_sound_speed_of_a_polycrystal_in_km/s": 2.06, "Debye_mean_of_the_sound_speeds_in_km/s": 2.3, "highest_sound_speed_in_any_direction_in_km/s": 3.85, "lowest_sound_speed_in_any_direction_in_km/s": 2.01, "acoustic_impedance_of_a_polycrystal_in_MRayl": 48.9, "Debye_temperature_from_the_elastic_constants_in_K": 242, "least_lattice_thermal_conductivity_at_300_K_by_Cahill's_model_in_W/(m_K)": 0.52, "lattice_thermal_conductivity_at_300_K_by_Slack's_formula_in_W/(m_K)": null}, "notes_on_the_results": {"notes": ["Sound, from the elastic constants by the DFT code's PBE: in a polycrystal 3.72 km/s lengthwise and 2.06 in shear, from a bulk modulus of 107 GPa, a shear modulus of 55.9 GPa and a density of 13.15 g/cm³. Its acoustic impedance is 48.9 MRayl.", "The three waves' speeds in km/s are 3.71, 2.06 and 2.01 along a; 3.85, 2.01 and 2.01 along c. Over all directions they range from 2.01 to 3.85.", "Debye temperature: 242 K, from a mean speed of 2.30 km/s, which is over the single crystal's directions and weights the slowest waves most.", "Cahill's model gives 0.52 W/(m K) at 300 K for the conductivity that its lattice would have as a glass, which is roughly the least that it could have.", "In PBE it is a metal, whose electrons carry and scatter heat, so Slack's estimate is left out."]}, "run_times": {"this_calculation": ["PBE relaxation in a fixed cell for the elastic constants, 2 runs (2 atoms, 10,000 k-points, 1 step): 7 to 9 s each on 4 vCPUs (AMD EPYC).", "PBE relaxation in a fixed cell for the elastic constants, 2 runs (2 atoms, 10,000 k-points, 3 steps): 22 to 52 s each on 16 vCPUs.", "Together these used 21 vCPU-minutes."]}}